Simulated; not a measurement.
{"formula": "HgICl2", "space_group": "P-1", "property": "spin–orbit splittings at the band edges", "method": {"name": "r²SCAN with spin–orbit coupling", "program": "dft", "known_error": "In our tests on 11 semiconductors with no atom heavier than tellurium, r²SCAN's split-off energies were typically 5% under the measured ones (in Carrier and Wei, arXiv:cond-mat/0403409), while its gaps are usually too narrow, and its spin splittings have had only one test against measurement (Sakano et al., arXiv:1205.3005)."}, "notes": ["The bands, and so the gap, were made self-consistent with spin–orbit coupling, with no atom moved.", "The crystal has an inversion, which with time reversal keeps every level twofold, so no band's spins are split.", "Coordinates of k are in the reciprocal axes of the conventional cell."], "caution": "The crystal's structure or ground state is in some doubt; see the notes after the results.", "structure": {"cell": {"a": 5.471, "b": 5.694, "c": 9.553, "alpha": 105.76, "beta": 88.88, "gamma": 90.01}, "sites": [["Hg", "2i", 0.2505, 0.2491, 0.4875], ["I", "2i", 0.2601, 0.9227, 0.01], ["Cl", "2i", 0.2446, 1.0159, 0.651], ["Cl", "2i", 0.2559, 0.5025, 0.3361]], "relaxed_in": "r²SCAN+rVV10", "starting_structure": "a calculated one from the Alexandria database"}, "values": {"r²SCAN_gap_without_the_coupling_eV": 0.4, "r²SCAN_gap_with_the_coupling_eV": 0.38, "valence_top_at": "near k = (0.5, −0.39, 0.64)", "conduction_bottom_at": "zone-boundary point k = (0.5, 0, 0.5)", "valence_spin_splitting_meV": 0, "valence_spin_splitting_coefficient_α_eV_Å": 0, "conduction_spin_splitting_meV": 0, "conduction_spin_splitting_coefficient_α_eV_Å": 0}, "ground_state": {"method": "r²SCAN+rVV10", "program": "dft", "energy_above_hull_meV_per_atom": 68, "magnetic_order": "none"}, "notes_on_the_results": {"notes": ["Without the coupling, neither edge is a threefold level that lies clear of the other bands, so no split-off energy is given.", "The remaining notes are on the crystal's structure and ground state.", "The crystal's relaxation moved far from the starting structure.", "In r²SCAN+rVV10, a gap as narrow as this crystal's is often half the real one, or less."]}, "run_times": {"this_property": ["r²SCAN single point (8 atoms, 36 k-points): 10 s on 4 vCPUs (Intel Xeon).", "r²SCAN single point (8 atoms, 140 k-points): 15 s on 16 vCPUs (Intel Xeon).", "r²SCAN single point with band energies, 2 runs (8 atoms, 90 k-points): 7 s (bands at 251 k-points) and 9 s (bands at 69 k-points) on 16 vCPUs.", "r²SCAN+SOC single point with band energies (8 atoms, 60 k-points, with a search for the band edges over many further k-points): 98 s on 16 vCPUs (Intel Xeon).", "Together these used 35 vCPU-minutes."]}}